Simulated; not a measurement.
{"formula": "Sr8Mg2Ga", "space_group": "C2/m", "property": "magnetic ground state among collinear orders", "method": {"name": "r²SCAN", "program": "dft", "known_error": "On metals with no moment on V to Ni or in an f shell in our tests, it told rightly whether a magnet has a net moment or is an antiferromagnet in 4 of 7, gave moments to 7 of 18 that have no magnetic order, and made weak magnets' moments several times too large. Its competing phases and elements may have used any of our builds. Put on one zero, their energies agreed within 0.13 meV per atom in nine of ten, but about one magnetic run in fifty ended in another state."}, "notes": ["The moments are spins alone, and a site's is that within a sphere whose radius is about 0.4 of its atom's shortest bond."], "caution": "Some of these results are doubtful; see the notes after them.", "values": {"magnetic_order": "ferromagnetic", "kind_of_order_is_decided_in_this_method": true, "net_moment_μB_per_formula_unit": 0.87, "magnetisation_T": 0.021, "site_moments_μB": {"Mg": 0.18, "Ga": 0.27}, "spin_polarisation_at_fermi_level_percent": -47, "list_of_orders": [{"order": "parallel spins", "energy_meV_per_magnetic_atom": 0}, {"order": "another order (0.1 μB on Mg)", "energy_meV_per_magnetic_atom": 10.0}, {"order": "spins opposed in all of the Mg–Mg pairs at 5.44 Å and none of the Ga–Ga pairs at 5.98 Å (0.1 μB on Mg and 0.2 μB on Ga)", "energy_meV_per_magnetic_atom": 11.6}]}, "structure": {"cell": {"a": 21.188, "b": 5.987, "c": 7.976, "beta": 108.23}, "sites": [["Sr", "4i", 0.0917, 0, 0.4273], ["Sr", "4i", 0.1519, 0, 0.9637], ["Sr", "4i", 0.291, 0, 0.6972], ["Sr", "4i", 0.4774, 0, 0.2066], ["Mg", "4i", 0.319, 0, 0.2819], ["Ga", "2a", 0, 0, 0]], "relaxed_in": "r²SCAN", "starting_structure": "a calculated one from the Alexandria database"}, "ground_state": {"method": "r²SCAN", "program": "dft", "energy_above_hull_meV_per_atom": 47}, "notes_on_the_results": {"notes": ["By their coarse meshes of k-points, the list's energies can be several meV off.", "The polarisation is averaged over about 0.1 eV, and is negative since it favours the minority spin.", "DFT often gives a metal weak moments that the real one lacks, so this one's may not be real.", "This is the lowest state found from 15 collinear starts. The list's distances and energies, per Mg or Ga atom, are from rougher runs with fewer k-points, on the structure relaxed from parallel spins. With the two compared states relaxed and with the full k-points, the best other state lies 5.7 meV per Mg or Ga atom higher. The list leaves out further states, from +18.0 up."]}}